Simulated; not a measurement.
{"formula": "Rh8Pd", "space_group": "I4/mmm", "property": "relaxed structure and formation energy", "method": {"name": "r²SCAN", "program": "dft", "known_error": "On alloys and other crystals with few anions or none in our tests, it missed measured formation enthalpies by 0.05 eV per atom and volumes by 1.5% on average. Its competing phases and elements may have used any of our builds. Put on one zero, their energies agreed within 0.13 meV per atom in nine of ten, but about one magnetic run in fifty ended in another state."}, "notes": ["A learned potential took the relaxation's first steps, and DFT finished it. No distortion of lower symmetry was looked for, except any that an order of spins or orbitals brings, so the crystal may be unstable against one.", "The hull is built from a list of measured and predicted phases of these elements, in the same method. Most of those were relaxed by a learned potential and then loosely by DFT, which in a few left the potential's cell as it was.", "In our tests the cohesive energies of 22 transition metals missed by 0.4 eV per atom on average, and a compound carries its elements' errors in proportion.", "The states at the Fermi level are averaged over about 0.1 eV.", "A label such as Rh1 counts that element's sites, in the structure's order.", "The formation energy is relative to fcc Rh and fcc Pd (ferromagnetic in r²SCAN, unlike the real metal; the moments lower that metal by about 10 meV per Pd atom).", "Our list of phases has no other structure of this formula, so none was compared."], "values": {"formation_energy_eV_per_atom": 0.035, "energy_above_hull_meV_per_atom": 35, "cohesive_energy_eV_per_atom": 5.26, "band_gap_eV": 0.0, "states_at_fermi_level_per_eV_per_atom": 1.4, "unenhanced_sommerfeld_coefficient_mJ_per_K2_per_mol_of_atoms": 3.29, "density_g_per_cm3": 12.38, "volume_Å3_per_atom": 13.85, "magnetic_order": "none", "dimensions_of_bonding": 3, "is_polar": false, "nearest_neighbours_Å": {"Rh–Rh": 2.65, "Rh–Pd": 2.72}, "neighbours": {"Rh1": "10 Rh at 2.65 to 2.74 Å and 2 Pd at 2.72 Å [cuboctahedron]", "Rh2": "11 Rh (1 at 2.65, 6 at 2.67 and 4 at 2.71 Å) and 1 Pd at 2.72 Å [cuboctahedron]", "Pd": "12 Rh at 2.72 Å [cuboctahedron]"}, "shortest_distances_of_other_pairs_Å": {"Pd–Pd": 3.81}, "lowest_mixture_of_other_formulas": [{"formula": "Rh", "share_of_atoms": 0.889}, {"formula": "Pd", "share_of_atoms": 0.111}], "energy_above_that_mixture_meV_per_atom": 35}, "structure": {"cell": {"a": 8.09, "c": 3.809}, "sites": [["Rh", "8h", 0.3304, 0.3304, 0], ["Rh", "8i", 0.3361, 0, 0], ["Pd", "2a", 0, 0, 0]], "relaxed_in": "r²SCAN", "before_relaxation": {"source": "a calculated one from the Alexandria database", "space_group": "I4/mmm", "cell": {"a": 8.18, "c": 3.845}, "sites": [["Rh", "8h", 0.3306, 0.3306, 0], ["Rh", "8i", 0.3357, 0, 0], ["Pd", "2a", 0, 0, 0]]}}, "notes_on_the_results": {"notes": ["The relaxed crystal is itself among the listed phases, one from Alexandria.", "No lower state came from starting with parallel or opposed spins."]}, "run_times": {"relaxation_and_ground_state": ["The learned potential PET-MAD, first guess at the structure, which DFT may not use (9 atoms): 18 s on 4 vCPUs (AMD EPYC).", "r²SCAN single point, 15 runs: from 9 s (9 atoms, 320 k-points, light settings) to 58 s (18 atoms, 160 k-points, spin-polarised, light settings) on 4 vCPUs (Intel Xeon), summing to 6.9 min.", "r²SCAN single point, 4 runs (9 atoms, 320 k-points, spin-polarised, light settings): 7 to 13 s each on 16 vCPUs (AMD EPYC), summing to 39 s.", "r²SCAN relaxation (9 atoms, 320 k-points, 5 steps): 19 s on 4 vCPUs (Intel Xeon).", "r²SCAN single point with band energies (9 atoms, 360 k-points, bands at 159 k-points): 44 s on 4 vCPUs (Intel Xeon).", "Together these used 43 vCPU-minutes."]}}